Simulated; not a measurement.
{"material": "amorphous Y₀.₆Si₀.₄O₁.₇ on SiGe", "family": "amorphous insulators on silicon, germanium and other cubic channels", "design": {"channel": "SiGe", "host": "Y", "guest": "Si", "share": 0.4, "nitrogen": 0}, "what": "one periodic stack of amorphous Y₀.₆Si₀.₄O₁.₇ and SiGe(001), with two interfaces", "formula": "Y28Ge44O96Si63", "method": "A stack is periodic, with two abrupt interfaces on SiGe(001), and has no native oxide, interlayer, hydrogen or fixed charge. The insulator has just enough extra anions to take the electrons of the faces' cut bonds. The channel is an unstrained, ordered cell of eight atoms, and not a random alloy. The insulator was melted and quenched between the faces by the learned potential PET-MAD, with every mass set to 25 u, under restraints that keep the channel whole, its back bonds free of anions, the anions apart and the film unpolarised. Then r²SCAN relaxed it for up to about eight steps at one k-point, with the channel's inner planes held, and lined up the two sides by the potentials at their atoms. The insulator's edges are medians over 6 cells of the glass alone, which PET-MAD quenched and r²SCAN relaxed. They are from PBE0 with 1/ε∞ of exact exchange, in one snapshot of PET-MAD's zero-point and 300 K vibrations. The channel's edges are HSE06's at r²SCAN's lattice, with the valence edge raised as spin–orbit coupling raises r²SCAN's. The code is our DFT code, but for the channel's lattice and spin–orbit shift and the glass's ε∞, which are VASP's.", "check_against_measurements": {"summary": "This method failed its check, against internal photoemission from one group on 12 channels and photoemission from seven groups on silicon. Between channels, a change in the insulator's conduction edge over the channel's valence edge was 0.68 eV off (root mean square), where 0.5 was allowed and predicting no change gives 0.70. A change of insulator was 0.69 eV off for electrons, against 0.64, and 0.87 for holes, against 0.92. Without silica, both were about twice as far off as predicting no change. Against internal photoemission, the conduction edges of insulators other than silica lay 0.5 eV too low on silicon, on average, and 0.5 eV too high on germanium. Barriers for holes were 0.7 eV too high on average, and Al₂O₃'s and HfO₂'s on silicon 0.9 to 2.3 eV too high. Nine of the alloy channels weren't compared, SiGe among them. The channel's gap, which the barrier for electrons subtracts, is unchecked, as are the density, the permittivity and the bonds.", "properties": {}}, "caveats": ["The potential feels no long-range field, and it sets where the ions near the interface end up, and so the interface's dipole. Melting eight pairs again in r²SCAN moved their mean barriers by up to 0.7 eV, and the standard errors leave that out.", "A stack has a gap if r²SCAN gives it over 0.3 eV at its one k-point. The others are averaged in, and the mean is unsound if they are the majority.", "By our own rule, a cell is partly crystallised if its cations' strongest Bragg peak is over half a perfect crystal's. Glassy ones have 0.15 to 0.4 of it, and some lie between.", "The hybrid's gaps of these glasses can miss those of real films by about 2 eV either way. Silica's is 9.9 eV against a measured 8.9 (Afanas'ev and Stesmans, 2000)."], "this_stack": {"electron_barrier_ev": 2.849, "hole_barrier_ev": 3.178, "r2scan_gap_at_one_k_point_ev": 0.249}, "mean_of_all_stacks": {"electron_barrier_ev": 2.466, "hole_barrier_ev": 3.56, "percent_with_a_gap": 90.0}, "partly_crystallised": false, "strongest_bragg_peak_of_the_cations": 0.197, "mean_atom_of_the_channel_faces": {"bonds_to_insulator_anions": 1.938, "bonds_to_insulator_cations": 0.0, "bonds_along_the_face": 0.0, "share_with_under_four_bonds": 0.062}, "largest_force_left_ev_angstrom": 0.074, "quench_ps": 13.8, "structure_from_learned_potential": {"lattice_angstrom": [[11.106, 0.0, 0.0], [0.0, 11.106, 0.0], [0.0, 0.0, 31.976]], "sites_fractional": [["Si", 0.9789, 0.9845, 0.4464], ["Ge", 0.2729, 0.2662, 0.4252], ["Si", 0.0046, 0.4829, 0.441], ["Ge", 0.2914, 0.7528, 0.4382], ["Si", 0.5032, 0.9619, 0.4399], ["Ge", 0.7872, 0.277, 0.4382], ["Si", 0.4857, 0.4617, 0.4371], ["Ge", 0.7894, 0.764, 0.4267], ["Si", 0.1269, 0.3832, 0.3892], ["Ge", 0.3976, 0.1121, 0.3939], ["Si", 0.1296, 0.8787, 0.4012], ["Ge", 0.3947, 0.6152, 0.3912], ["Si", 0.6306, 0.3708, 0.3933], ["Ge", 0.8937, 0.1238, 0.3953], ["Si", 0.6324, 0.8731, 0.3901], ["Ge", 0.907, 0.6177, 0.3904], ["Si", 0.0069, 0.2516, 0.3483], ["Ge", 0.2497, 0.0005, 0.3515], ["Si", 0.0164, 0.7569, 0.3493], ["Ge", 0.251, 0.5075, 0.3471], ["Si", 0.5101, 0.2462, 0.3489], ["Ge", 0.753, 0.0086, 0.3493], ["Si", 0.5081, 0.7496, 0.3475], ["Ge", 0.7523, 0.5047, 0.3497], ["Si", 0.1223, 0.125, 0.3039], ["Ge", 0.3778, 0.375, 0.3039], ["Si", 0.1223, 0.625, 0.3039], ["Ge", 0.3778, 0.875, 0.3039], ["Si", 0.6223, 0.125, 0.3039], ["Ge", 0.8778, 0.375, 0.3039], ["Si", 0.6223, 0.625, 0.3039], ["Ge", 0.8778, 0.875, 0.3039], ["Si", 0.0027, 0.0, 0.2605], ["Ge", 0.2472, 0.25, 0.2605], ["Si", 0.0027, 0.5, 0.2605], ["Ge", 0.2472, 0.75, 0.2605], ["Si", 0.5027, 0.0, 0.2605], ["Ge", 0.7472, 0.25, 0.2605], ["Si", 0.5027, 0.5, 0.2605], ["Ge", 0.7472, 0.75, 0.2605], ["Si", 0.1223, 0.375, 0.2171], ["Ge", 0.3778, 0.125, 0.2171], ["Si", 0.1223, 0.875, 0.2171], ["Ge", 0.3778, 0.625, 0.2171], ["Si", 0.6223, 0.375, 0.2171], ["Ge", 0.8778, 0.125, 0.2171], ["Si", 0.6223, 0.875, 0.2171], ["Ge", 0.8778, 0.625, 0.2171], ["Si", 0.0027, 0.25, 0.1737], ["Ge", 0.2472, 0.0, 0.1737], ["Si", 0.0027, 0.75, 0.1737], ["Ge", 0.2472, 0.5, 0.1737], ["Si", 0.5027, 0.25, 0.1737], ["Ge", 0.7472, 0.0, 0.1737], ["Si", 0.5027, 0.75, 0.1737], ["Ge", 0.7472, 0.5, 0.1737], ["Si", 0.1223, 0.125, 0.1302], ["Ge", 0.3778, 0.375, 0.1302], ["Si", 0.1223, 0.625, 0.1302], ["Ge", 0.3778, 0.875, 0.1302], ["Si", 0.6223, 0.125, 0.1302], ["Ge", 0.8778, 0.375, 0.1302], ["Si", 0.6223, 0.625, 0.1302], ["Ge", 0.8778, 0.875, 0.1302], ["Si", 0.0038, 0.0018, 0.0879], ["Ge", 0.2406, 0.2571, 0.0864], ["Si", 0.9941, 0.5102, 0.0876], ["Ge", 0.2445, 0.753, 0.085], ["Si", 0.4952, 0.0118, 0.0863], ["Ge", 0.7407, 0.2503, 0.0862], ["Si", 0.5005, 0.5017, 0.0862], ["Ge", 0.7409, 0.7531, 0.087], ["Si", 0.1133, 0.3894, 0.0457], ["Ge", 0.3767, 0.145, 0.0418], ["Si", 0.1135, 0.8778, 0.0417], ["Ge", 0.3786, 0.63, 0.0425], ["Si", 0.6058, 0.3672, 0.0418], ["Ge", 0.8837, 0.131, 0.047], ["Si", 0.6151, 0.8847, 0.0458], ["Ge", 0.8603, 0.6206, 0.0427], ["Si", 0.9723, 0.2833, 0.0045], ["Ge", 0.2521, 0.0097, 0.0021], ["Si", 0.9655, 0.7674, 0.0028], ["Ge", 0.2422, 0.507, 0.9987], ["Si", 0.4596, 0.2904, 0.9907], ["Ge", 0.7665, 0.9914, 0.0062], ["Si", 0.5259, 0.74, 0.0031], ["Ge", 0.7416, 0.471, 0.9974], ["Si", 0.0274, 0.0679, 0.7796], ["O", 0.9899, 0.3971, 0.6325], ["O", 0.5471, 0.5094, 0.4799], ["O", 0.8076, 0.3221, 0.5799], ["O", 0.3296, 0.7296, 0.5657], ["O", 0.5135, 0.5924, 0.7998], ["O", 0.772, 0.0733, 0.8594], ["O", 0.7471, 0.6769, 0.4712], ["Si", 0.8757, 0.8585, 0.6465], ["O", 0.2237, 0.0757, 0.9501], ["O", 0.6115, 0.2684, 0.7295], ["Y", 0.0388, 0.6331, 0.7651], ["O", 0.6776, 0.6047, 0.5444], ["Y", 0.1478, 0.9043, 0.8817], ["O", 0.9769, 0.3775, 0.8586], ["O", 0.7388, 0.0606, 0.9593], ["O", 0.9709, 0.1253, 0.7365], ["Si", 0.9991, 0.6764, 0.9135], ["Si", 0.4628, 0.648, 0.8433], ["Si", 0.2546, 0.8568, 0.5592], ["Y", 0.7812, 0.622, 0.6913], ["O", 0.3508, 0.3852, 0.9929], ["O", 0.2575, 0.9302, 0.6038], ["O", 0.2919, 0.6678, 0.4858], ["Y", 0.3653, 0.1486, 0.8886], ["Y", 0.3673, 0.5524, 0.6252], ["O", 0.3316, 0.5962, 0.8568], ["O", 0.3812, 0.7808, 0.7317], ["O", 0.6328, 0.8178, 0.5216], ["O", 0.4624, 0.9741, 0.9107], ["O", 0.2579, 0.9168, 0.6826], ["Y", 0.1877, 0.122, 0.5212], ["Y", 0.1644, 0.2958, 0.6129], ["Si", 0.4069, 0.3492, 0.5657], ["Y", 0.6192, 0.9834, 0.6174], ["Y", 0.5959, 0.9595, 0.8547], ["O", 0.1798, 0.2405, 0.896], ["O", 0.4633, 0.7936, 0.8387], ["O", 0.8265, 0.2929, 0.7598], ["Y", 0.0028, 0.324, 0.7052], ["O", 0.3419, 0.2858, 0.8335], ["O", 0.289, 0.2774, 0.5498], ["O", 0.8268, 0.2707, 0.6641], ["Si", 0.3451, 0.9678, 0.6429], ["Y", 0.1687, 0.5908, 0.5373], ["O", 0.3644, 0.308, 0.7311], ["Si", 0.6074, 0.9663, 0.5279], ["Y", 0.0871, 0.0223, 0.6925], ["Si", 0.8205, 0.8807, 0.7758], ["O", 0.7434, 0.9623, 0.7432], ["O", 0.1058, 0.1902, 0.6672], ["O", 0.875, 0.8818, 0.4518], ["O", 0.7644, 0.3928, 0.8734], ["Si", 0.9797, 0.7727, 0.5683], ["O", 0.3655, 0.1094, 0.6478], ["Y", 0.8341, 0.2356, 0.8322], ["Y", 0.6781, 0.4046, 0.5309], ["O", 0.7571, 0.2515, 0.4928], ["Si", 0.3979, 0.873, 0.9386], ["O", 0.1304, 0.5359, 0.8181], ["O", 0.9704, 0.8085, 0.8962], ["O", 0.9968, 0.049, 0.4917], ["O", 0.5364, 0.1634, 0.856], ["O", 0.8725, 0.8706, 0.9845], ["O", 0.8906, 0.3967, 0.4521], ["O", 0.0645, 0.5329, 0.4829], ["Y", 0.8419, 0.9686, 0.9108], ["Y", 0.668, 0.6707, 0.9253], ["O", 0.6103, 0.0815, 0.6757], ["O", 0.0434, 0.2234, 0.9659], ["O", 0.9458, 0.8776, 0.6014], ["O", 0.4213, 0.8471, 0.4557], ["O", 0.5728, 0.0163, 0.4811], ["Y", 0.0676, 0.5792, 0.6488], ["O", 0.1933, 0.5007, 0.5988], ["Y", 0.5565, 0.9064, 0.7188], ["O", 0.8871, 0.5812, 0.9044], ["O", 0.2557, 0.6792, 0.665], ["O", 0.7231, 0.8433, 0.8115], ["Y", 0.5838, 0.372, 0.8903], ["O", 0.4736, 0.0101, 0.7743], ["Si", 0.2492, 0.4026, 0.7289], ["O", 0.7755, 0.4947, 0.6407], ["O", 0.2767, 0.0112, 0.8479], ["O", 0.4883, 0.2638, 0.9419], ["Y", 0.4702, 0.5887, 0.7324], ["Y", 0.7755, 0.1316, 0.708], ["Si", 0.6939, 0.3572, 0.7588], ["O", 0.3835, 0.3481, 0.6172], ["O", 0.3778, 0.3702, 0.4503], ["O", 0.5389, 0.2998, 0.5555], ["O", 0.0184, 0.6878, 0.964], ["O", 0.695, 0.4973, 0.7441], ["O", 0.6484, 0.6641, 0.9952], ["Y", 0.151, 0.328, 0.8286], ["Y", 0.4732, 0.2149, 0.7908], ["O", 0.1562, 0.0159, 0.7641], ["Y", 0.8773, 0.154, 0.5395], ["O", 0.5566, 0.5831, 0.8773], ["O", 0.0235, 0.1669, 0.8162], ["O", 0.1218, 0.6252, 0.8934], ["O", 0.7255, 0.0247, 0.5513], ["Si", 0.2588, 0.7765, 0.7026], ["O", 0.1136, 0.8031, 0.5483], ["O", 0.9331, 0.7364, 0.6662], ["O", 0.0271, 0.0542, 0.9076], ["O", 0.6381, 0.3347, 0.8057], ["O", 0.4676, 0.89, 0.6506], ["O", 0.7314, 0.838, 0.6429], ["O", 0.4922, 0.7619, 0.9523], ["O", 0.8613, 0.5648, 0.8229], ["O", 0.2831, 0.5351, 0.7458], ["O", 0.6278, 0.721, 0.7275], ["O", 0.2739, 0.8225, 0.9211], ["Si", 0.8438, 0.3725, 0.6269], ["O", 0.1391, 0.3455, 0.7573], ["O", 0.9657, 0.5315, 0.7127], ["O", 0.3746, 0.9154, 0.9877], ["O", 0.8654, 0.3664, 0.9871], ["O", 0.4097, 0.499, 0.5558], ["O", 0.1906, 0.417, 0.6816], ["O", 0.5051, 0.9703, 0.5629], ["O", 0.4815, 0.4869, 0.6756], ["Si", 0.8784, 0.4822, 0.8643], ["O", 0.0532, 0.1858, 0.5667], ["Y", 0.3109, 0.9041, 0.7932], ["O", 0.8667, 0.7471, 0.7588], ["O", 0.1418, 0.7717, 0.7318], ["Si", 0.1114, 0.1558, 0.9283], ["Si", 0.7414, 0.7146, 0.5198], ["Y", 0.7056, 0.6508, 0.7935], ["O", 0.8686, 0.767, 0.5356], ["Y", 0.4709, 0.6623, 0.5181], ["O", 0.6961, 0.8429, 0.8991], ["O", 0.1848, 0.198, 0.4624], ["O", 0.1789, 0.7674, 0.8286], ["O", 0.9386, 0.9543, 0.793], ["Si", 0.1929, 0.6323, 0.8484], ["O", 0.0072, 0.6396, 0.5848], ["Y", 0.4741, 0.2709, 0.6747], ["O", 0.6708, 0.4723, 0.9471], ["O", 0.9021, 0.9819, 0.6718], ["O", 0.2754, 0.9486, 0.5223]]}, "structure_after_r2scan": {"lattice_angstrom": [[11.106, 0.0, 0.0], [0.0, 11.106, 0.0], [0.0, 0.0, 31.976]], "sites_fractional": [["Si", 0.9656, 0.9794, 0.4426], ["Ge", 0.2652, 0.2592, 0.4226], ["Si", 0.9977, 0.477, 0.4366], ["Ge", 0.2797, 0.7524, 0.4354], ["Si", 0.4936, 0.9604, 0.4355], ["Ge", 0.7777, 0.2742, 0.4342], ["Si", 0.4725, 0.4604, 0.4343], ["Ge", 0.7788, 0.7583, 0.423], ["Si", 0.1233, 0.3769, 0.3873], ["Ge", 0.3936, 0.1117, 0.3917], ["Si", 0.1221, 0.8766, 0.4003], ["Ge", 0.3854, 0.6157, 0.3897], ["Si", 0.6228, 0.3707, 0.3921], ["Ge", 0.8858, 0.1221, 0.3932], ["Si", 0.6256, 0.8693, 0.388], ["Ge", 0.9025, 0.6173, 0.3883], ["Si", 0.0025, 0.2485, 0.3469], ["Ge", 0.2462, 0.9973, 0.3504], ["Si", 0.0136, 0.7556, 0.3479], ["Ge", 0.247, 0.5032, 0.3458], ["Si", 0.507, 0.2454, 0.3474], ["Ge", 0.7489, 0.0046, 0.3478], ["Si", 0.5028, 0.7462, 0.3461], ["Ge", 0.7491, 0.5017, 0.3487], ["Si", 0.1223, 0.125, 0.3039], ["Ge", 0.3778, 0.375, 0.3039], ["Si", 0.1223, 0.625, 0.3039], ["Ge", 0.3778, 0.875, 0.3039], ["Si", 0.6223, 0.125, 0.3039], ["Ge", 0.8778, 0.375, 0.3039], ["Si", 0.6223, 0.625, 0.3039], ["Ge", 0.8778, 0.875, 0.3039], ["Si", 0.0027, 0.0, 0.2605], ["Ge", 0.2472, 0.25, 0.2605], ["Si", 0.0027, 0.5, 0.2605], ["Ge", 0.2472, 0.75, 0.2605], ["Si", 0.5027, 0.0, 0.2605], ["Ge", 0.7472, 0.25, 0.2605], ["Si", 0.5027, 0.5, 0.2605], ["Ge", 0.7472, 0.75, 0.2605], ["Si", 0.1223, 0.375, 0.2171], ["Ge", 0.3778, 0.125, 0.2171], ["Si", 0.1223, 0.875, 0.2171], ["Ge", 0.3778, 0.625, 0.2171], ["Si", 0.6223, 0.375, 0.2171], ["Ge", 0.8778, 0.125, 0.2171], ["Si", 0.6223, 0.875, 0.2171], ["Ge", 0.8778, 0.625, 0.2171], ["Si", 0.0027, 0.25, 0.1737], ["Ge", 0.2472, 0.0, 0.1737], ["Si", 0.0027, 0.75, 0.1737], ["Ge", 0.2472, 0.5, 0.1737], ["Si", 0.5027, 0.25, 0.1737], ["Ge", 0.7472, 0.0, 0.1737], ["Si", 0.5027, 0.75, 0.1737], ["Ge", 0.7472, 0.5, 0.1737], ["Si", 0.1223, 0.125, 0.1302], ["Ge", 0.3778, 0.375, 0.1302], ["Si", 0.1223, 0.625, 0.1302], ["Ge", 0.3778, 0.875, 0.1302], ["Si", 0.6223, 0.125, 0.1302], ["Ge", 0.8778, 0.375, 0.1302], ["Si", 0.6223, 0.625, 0.1302], ["Ge", 0.8778, 0.875, 0.1302], ["Si", 0.0041, 0.0001, 0.0868], ["Ge", 0.2452, 0.2532, 0.0866], ["Si", 0.996, 0.5076, 0.0877], ["Ge", 0.2416, 0.7557, 0.0853], ["Si", 0.4966, 0.0097, 0.086], ["Ge", 0.7416, 0.2487, 0.0862], ["Si", 0.5015, 0.4993, 0.0865], ["Ge", 0.7422, 0.7516, 0.0869], ["Si", 0.1043, 0.3741, 0.0458], ["Ge", 0.3758, 0.1389, 0.0404], ["Si", 0.1102, 0.8729, 0.0388], ["Ge", 0.3832, 0.638, 0.0439], ["Si", 0.6067, 0.365, 0.0412], ["Ge", 0.8799, 0.1256, 0.0453], ["Si", 0.6174, 0.8838, 0.0447], ["Ge", 0.8636, 0.6191, 0.0427], ["Si", 0.9677, 0.2724, 0.0009], ["Ge", 0.2515, 0.0033, 0.0011], ["Si", 0.9613, 0.7606, 0.9996], ["Ge", 0.2632, 0.4815, 0.0146], ["Si", 0.4631, 0.2813, 0.9912], ["Ge", 0.7659, 0.9864, 0.0027], ["Si", 0.5317, 0.7382, 0.0023], ["Ge", 0.7463, 0.4708, 0.9996], ["Si", 0.0034, 0.0468, 0.7741], ["O", 0.9678, 0.3777, 0.6281], ["O", 0.5291, 0.5077, 0.4778], ["O", 0.7844, 0.3133, 0.575], ["O", 0.3062, 0.7189, 0.563], ["O", 0.5036, 0.5676, 0.8007], ["O", 0.7582, 0.0614, 0.8558], ["O", 0.7316, 0.6643, 0.4653], ["Si", 0.8563, 0.8368, 0.6425], ["O", 0.2254, 0.0732, 0.95], ["O", 0.5928, 0.2451, 0.7206], ["Y", 0.0228, 0.6037, 0.763], ["O", 0.6595, 0.5983, 0.5402], ["Y", 0.1431, 0.8752, 0.8804], ["O", 0.9541, 0.3536, 0.8544], ["O", 0.7408, 0.0555, 0.9556], ["O", 0.9476, 0.1017, 0.7306], ["Si", 0.9877, 0.6615, 0.9097], ["Si", 0.4523, 0.632, 0.8428], ["Si", 0.2301, 0.8448, 0.5562], ["Y", 0.7637, 0.6092, 0.6883], ["O", 0.356, 0.3839, 0.9857], ["O", 0.2291, 0.9151, 0.6014], ["O", 0.2797, 0.6664, 0.4825], ["Y", 0.3529, 0.1233, 0.8791], ["Y", 0.3421, 0.531, 0.6243], ["O", 0.3232, 0.5741, 0.8563], ["O", 0.365, 0.7489, 0.7258], ["O", 0.6178, 0.8095, 0.5144], ["O", 0.452, 0.9572, 0.907], ["O", 0.2354, 0.8899, 0.6801], ["Y", 0.1664, 0.1116, 0.517], ["Y", 0.1415, 0.2802, 0.6089], ["Si", 0.3834, 0.3395, 0.5599], ["Y", 0.6008, 0.9501, 0.6124], ["Y", 0.5855, 0.9319, 0.8509], ["O", 0.1697, 0.2203, 0.8911], ["O", 0.4487, 0.7753, 0.835], ["O", 0.8101, 0.274, 0.7508], ["Y", 0.9773, 0.3055, 0.701], ["O", 0.3202, 0.252, 0.8247], ["O", 0.2636, 0.2706, 0.5444], ["O", 0.8018, 0.2512, 0.6577], ["Si", 0.3203, 0.9443, 0.6405], ["Y", 0.1565, 0.5764, 0.5345], ["O", 0.3411, 0.2852, 0.7257], ["Si", 0.5907, 0.9564, 0.5232], ["Y", 0.068, 0.0059, 0.6868], ["Si", 0.8006, 0.8566, 0.7699], ["O", 0.7212, 0.9387, 0.7379], ["O", 0.0799, 0.1733, 0.6622], ["O", 0.8606, 0.8784, 0.448], ["O", 0.739, 0.3978, 0.863], ["Si", 0.9585, 0.7546, 0.5629], ["O", 0.3376, 0.0858, 0.647], ["Y", 0.808, 0.2218, 0.8258], ["Y", 0.6586, 0.3975, 0.526], ["O", 0.7472, 0.2489, 0.4888], ["Si", 0.3931, 0.8618, 0.9382], ["O", 0.1215, 0.5089, 0.8173], ["O", 0.9585, 0.7923, 0.8915], ["O", 0.9798, 0.0449, 0.4877], ["O", 0.5104, 0.1096, 0.8415], ["O", 0.867, 0.8616, 0.9812], ["O", 0.8806, 0.3942, 0.4462], ["O", 0.0566, 0.5234, 0.4791], ["Y", 0.8376, 0.9625, 0.9063], ["Y", 0.671, 0.6686, 0.9248], ["O", 0.591, 0.0538, 0.6681], ["O", 0.0352, 0.215, 0.9613], ["O", 0.9166, 0.8563, 0.596], ["O", 0.4051, 0.8516, 0.4509], ["O", 0.5607, 0.0145, 0.4773], ["Y", 0.0424, 0.5597, 0.644], ["O", 0.1709, 0.4823, 0.5954], ["Y", 0.5342, 0.8792, 0.7129], ["O", 0.8788, 0.5656, 0.8982], ["O", 0.2238, 0.6572, 0.6614], ["O", 0.7076, 0.8171, 0.8068], ["Y", 0.5809, 0.3866, 0.8993], ["O", 0.4395, 0.9849, 0.7609], ["Si", 0.2276, 0.3814, 0.7241], ["O", 0.7592, 0.482, 0.6373], ["O", 0.2558, 0.9853, 0.8429], ["O", 0.4975, 0.254, 0.9429], ["Y", 0.4543, 0.5598, 0.7318], ["Y", 0.7545, 0.107, 0.7006], ["Si", 0.6747, 0.3308, 0.7511], ["O", 0.3671, 0.3288, 0.6115], ["O", 0.3648, 0.3686, 0.4469], ["O", 0.5131, 0.2932, 0.5456], ["O", 0.0023, 0.6737, 0.9605], ["O", 0.6714, 0.4734, 0.7399], ["O", 0.6505, 0.6579, 0.9942], ["Y", 0.1323, 0.3003, 0.8241], ["Y", 0.4526, 0.1831, 0.7822], ["O", 0.1339, 0.9984, 0.7589], ["Y", 0.8567, 0.1451, 0.5364], ["O", 0.5468, 0.5824, 0.8796], ["O", 0.9972, 0.1472, 0.8102], ["O", 0.114, 0.6125, 0.8917], ["O", 0.7064, 0.013, 0.5481], ["Si", 0.237, 0.7491, 0.7002], ["O", 0.0917, 0.7904, 0.544], ["O", 0.9212, 0.7199, 0.6624], ["O", 0.0301, 0.0294, 0.9081], ["O", 0.6236, 0.2964, 0.7972], ["O", 0.443, 0.8654, 0.6444], ["O", 0.7123, 0.807, 0.642], ["O", 0.4928, 0.7549, 0.9519], ["O", 0.8644, 0.5503, 0.8156], ["O", 0.2636, 0.5126, 0.7418], ["O", 0.6084, 0.6952, 0.7254], ["O", 0.2685, 0.806, 0.9231], ["Si", 0.8212, 0.3573, 0.6226], ["O", 0.1152, 0.3279, 0.7524], ["O", 0.9464, 0.5123, 0.7085], ["O", 0.3757, 0.9113, 0.9865], ["O", 0.8668, 0.3651, 0.9856], ["O", 0.3818, 0.4906, 0.5526], ["O", 0.1725, 0.3973, 0.6765], ["O", 0.4863, 0.9514, 0.5574], ["O", 0.4579, 0.4661, 0.6732], ["Si", 0.8674, 0.4686, 0.8578], ["O", 0.0317, 0.1747, 0.5625], ["Y", 0.284, 0.8821, 0.7861], ["O", 0.847, 0.724, 0.752], ["O", 0.1291, 0.748, 0.7333], ["Si", 0.1088, 0.1393, 0.9265], ["Si", 0.7236, 0.7039, 0.5137], ["Y", 0.6932, 0.6248, 0.7896], ["O", 0.8529, 0.7524, 0.5282], ["Y", 0.4519, 0.6564, 0.5175], ["O", 0.6943, 0.8336, 0.897], ["O", 0.174, 0.1864, 0.458], ["O", 0.1706, 0.7414, 0.8257], ["O", 0.9174, 0.9314, 0.787], ["Si", 0.1844, 0.6079, 0.8463], ["O", 0.9866, 0.6214, 0.579], ["Y", 0.4495, 0.2471, 0.6695], ["O", 0.6795, 0.4699, 0.9475], ["O", 0.8807, 0.9643, 0.6652], ["O", 0.253, 0.9377, 0.5197]]}, "definitions": "The barrier for holes is the channel's valence edge less the insulator's, and that for electrons is the insulator's conduction edge less the channel's. By our own rule, the glass's valence edge passes over one filled level for every 20 anions, which in oxides usually puts it 0.2 to 0.7 eV under the highest, and with nitrogen can put it further. Its conduction edge passes over up to as many empty levels that are spread over fewer than ten atoms.", "run_times": ["r²SCAN and HSE06 on the channel's crystal in our DFT code (8 atoms): 40 s on 16 vCPUs (AMD EPYC).", "melt, quench and vibrations of the glass with PET-MAD, 6 runs (108 atoms): 786 to 2,354 s each on 4 vCPUs (AMD EPYC, Intel Xeon).", "r²SCAN relaxation of the glass in our DFT code, 6 runs (108 atoms): 112 to 362 s each on 16 vCPUs (AMD EPYC, Intel Xeon).", "levels of the glass in our DFT code, once with HSE06 and twice with dielectric-dependent PBE0, 6 runs (108 atoms): 221 to 355 s each on 16 vCPUs (AMD EPYC, Intel Xeon).", "melt and quench of the insulator on the channel with PET-MAD, 10 runs (231 atoms): 892 to 1,309 s each on 16 vCPUs (AMD EPYC).", "r²SCAN relaxation of the stack in our DFT code, 10 runs (231 atoms): 173 to 556 s each on 16 vCPUs (AMD EPYC, Intel Xeon)."]}